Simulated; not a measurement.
{"formula": "MgVRu2", "space_group": "P4/mmm", "property": "optical response and colour of a metal", "method": {"name": "r²SCAN", "program": "dft", "known_error": "In our tests on 21 metals, its reflectance near 633 nm missed the measured one by 4 percentage points in the median, but by 19 to 28 in copper, TiN and AuAl₂, and in an earlier test by 38 in VN."}, "notes": ["The spectrum is that of independent particles, without local fields or spin–orbit coupling. The free electrons' damping isn't calculated, but taken as 0.1 eV. The transitions between bands are smeared by 0.1 eV, and their lifetimes, which would smooth peaks and dips, are left out.", "A reflectance is a flat surface's at normal incidence, and the colour is that of its mirror reflection in daylight. They and ε are means over polarisations. The film is free-standing and has that mean ε, and the sunlight is AM1.5G. The sphere is far smaller than the wavelength, and a value for a range is a mean over photon energy.", "The lowest plasmon is taken as the first energy at which ε₁ rises through zero with an ε₂ under 2, or under 5 if that zero is sharp. The strongest peak of energy loss can lie far higher. Over 8 eV ε₁ often grazes zero, so the plasmon can be many eV wide, and another zero could have counted. Its energy hasn't been tested against measurement."], "structure": {"cell": {"a": 2.998, "c": 6.261}, "sites": [["Mg", "1a", 0, 0, 0], ["V", "1b", 0, 0, 0.5], ["Ru", "2h", 0.5, 0.5, 0.2733]], "relaxed_in": "r²SCAN", "starting_structure": "a calculated one from the Alexandria database"}, "values": {"unscreened_plasma_energy_of_free_electrons_eV": 5.12, "least_unscreened_plasma_energy_over_polarisations_eV": 3.67, "polarisation_of_plasmon_and_onset": "across c", "lowest_plasmon_eV": 13.61, "interband_onset_eV": null, "reflectance_percent": {"450 nm": 61, "550 nm": 59, "633 nm": 58, "650 nm": 58}, "permittivity_at_633_nm": {"ε1": 5.4, "ε2": 34}, "interband_ε2": {"0.5 eV": 63, "0.75 eV": 24, "1 eV": 18, "1.25 eV": 26, "1.5 eV": 27, "2 eV": 32, "3 eV": 30, "5 eV": 8.7}, "colour_CIELAB": {"L*": 81, "a*": 1, "b*": -2, "C*": 2}, "sunlight_absorbed_by_an_opaque_piece_percent": 39, "daylight_through_a_10_nm_film_percent": 13, "width_of_hyperbolic_range_eV": 0.0, "absorption_of_a_small_sphere_in_water_um2_per_um3": {"400 to 700 nm": 8.2, "700 to 1350 nm": 4.3}, "mean_interband_ε2_from_800_to_2500_nm": 27}, "ground_state": {"method": "r²SCAN", "program": "dft", "energy_above_hull_meV_per_atom": 27, "magnetic_order": "none"}, "notes_on_the_results": {"notes": ["The free electrons' plasma energy is 5.12 eV (5.7 across c and 3.7 along c). The plasmon is given for light polarised across c, where the crystal conducts best. That polarisation's ε₁ first rises through zero at 1.01 eV, but with an ε₂ of 26 that is too damped to count as a plasmon. The lowest zero that is sharp, or has little loss, is the plasmon at 13.61 eV.", "Up to 8 eV, the mean ε₂ of the transitions between bands has a local peak of 35 at 1.9 eV. For light polarised across c, the ε₂ of the transitions between bands is already over 1 at 0.3 eV, the lowest energy that is looked at, so no onset is given. A clear window, in which it stays under 1 just above the plasmon, is looked for only where the plasmon lies under 5 eV.", "At 633 nm, by axis, ε is 7.6 + 25i across c and 1.1 + 51i along c. Depending on the polarisation, it reflects 53% across c and 67% along c, a contrast of 14 points.", "Between 0.5 and 5 eV, a small sphere of it in water absorbs with its most prominent peak at 0.96 eV, where its cross-section for each volume is 5.3 μm² per μm³ and ε is 2.3 + 13i for the polarisation that absorbs most. By 5 eV that cross-section has risen further, to 60. The sphere's plasmon needs ε₁ near −3.5 and a small ε₂.", "From 2.26 eV to 2.84 eV, ε₁ is negative for one polarisation and positive for another, and that is the widest of several such stretches. But to count as hyperbolic it has to be larger in size than ε₂ in both, and no such range is 0.05 eV wide. Within that stretch it comes nearest at 2.66 eV, where ε is 7.1 + 31i across c and −6.7 + 29i along c."]}, "run_times": {"this_property": ["r²SCAN single point with independent-particle optics (4 atoms, 1,000 k-points, 62 bands, k·p interpolation between the k-points): 35 s on 4 vCPUs (AMD EPYC)."]}}